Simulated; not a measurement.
{"formula": "Ba6Te3SI2", "space_group": "C2/m", "property": "relaxed structure and formation energy", "method": {"name": "r²SCAN+rVV10", "program": "dft"}, "notes": ["A learned potential took the relaxation's first steps, and DFT finished it. No distortion of lower symmetry was looked for, except any that an order of spins or orbitals brings, so the crystal may be unstable against one.", "The values with spin–orbit coupling rest on a further run, with no atom moved. All the others leave it out.", "The hull is built from a list of measured and predicted phases of these elements, in the same method. Most of those were relaxed by a learned potential and then loosely by DFT, which in a few left the potential's cell as it was.", "The states at the Fermi level are averaged over about 0.1 eV.", "A label such as Ba1 counts that element's sites, in the structure's order.", "Our list of phases has no other structure of this formula, so none was compared."], "values": {"formation_energy_eV_per_atom": -1.997, "energy_above_hull_meV_per_atom": 25, "cohesive_energy_eV_per_atom": 4.23, "band_gap_eV": 0.0, "states_at_fermi_level_per_eV_per_atom": 0.36, "unenhanced_sommerfeld_coefficient_mJ_per_K2_per_mol_of_atoms": 0.84, "density_g_per_cm3": 5.1, "volume_Å3_per_atom": 40.52, "magnetic_order": "none", "formation_energy_with_spin_orbit_eV_per_atom": -1.99, "band_gap_with_spin_orbit_eV": 0.0, "states_at_fermi_level_with_spin_orbit_per_eV_per_atom": 0.36, "dimensions_of_bonding": 3, "is_polar": false, "nearest_neighbours_Å": {"Ba–S": 3.26, "Ba–Te": 3.37, "Ba–I": 3.52}, "neighbours": {"Ba1": "1 S at 3.28 Å, 3 Te (2 at 3.43 and 1 at 3.60 Å) and 2 I at 3.52 Å [BaSTe₃I₂ octahedron, angles 85 to 97°]", "Ba2": "1 S at 3.26 Å, 3 Te (1 at 3.37, 1 at 3.38 and 1 at 3.52 Å) and 2 I at 3.52 and 3.53 Å [BaSTe₃I₂ octahedron, angles 85 to 95°]", "Te1": "6 Ba (4 at 3.37 and 2 at 3.60 Å)", "Te2": "6 Ba (2 at 3.38, 2 at 3.43 and 2 at 3.52 Å)", "S": "6 Ba (4 at 3.26 and 2 at 3.28 Å)", "I": "6 Ba (4 at 3.52 and 2 at 3.53 Å)"}, "lowest_mixture_of_other_formulas": [{"formula": "Ba2SI", "space_group": "R-3m", "share_of_atoms": 0.333, "formation_energy_eV_per_atom": -2.049, "structure_is_from": "Alexandria"}, {"formula": "Ba3Te2I", "space_group": "Immm", "share_of_atoms": 0.333, "formation_energy_eV_per_atom": -1.966, "structure_is_from": "Alexandria"}, {"formula": "Ba6Te5I", "space_group": "C2/m", "share_of_atoms": 0.333, "formation_energy_eV_per_atom": -2.051, "structure_is_from": "Alexandria"}], "energy_above_that_mixture_meV_per_atom": 25}, "structure": {"cell": {"a": 8.503, "b": 14.674, "c": 8.288, "beta": 109.89}, "sites": [["Ba", "4i", 0.276, 0, 0.7535], ["Ba", "8j", 0.2369, 0.3452, 0.7476], ["Te", "2a", 0, 0, 0], ["Te", "4g", 0, 0.3247, 0], ["S", "2d", 0, 0.5, 0.5], ["I", "4h", 0, 0.1649, 0.5]], "relaxed_in": "r²SCAN+rVV10", "before_relaxation": {"source": "a calculated one from the Alexandria database", "space_group": "C2/m", "cell": {"a": 8.604, "b": 14.835, "c": 8.396, "beta": 109.9}, "sites": [["Ba", "4i", 0.2778, 0, 0.7543], ["Ba", "8j", 0.2369, 0.3457, 0.7496], ["Te", "2a", 0, 0, 0], ["Te", "4g", 0, 0.325, 0], ["S", "2d", 0, 0.5, 0.5], ["I", "4h", 0, 0.1651, 0.5]]}}, "notes_on_the_results": {"notes": ["Through its 3 Te, 1 S and 2 I, each Ba shares edges with 12 Ba, and corners with 6 Ba (Ba–S/Te/I–Ba 170 to 180°).", "The formation energy is relative to bcc Ba, trigonal Te, orthorhombic S₈ and solid I₂.", "No moments survive from a start with parallel spins."], "on_the_method": {"known_error": "On compounds with a large volume per atom in our tests, it missed measured formation enthalpies by 0.06 eV per atom and volumes by 1.7% on average. Its competing phases and elements may have used any of our builds. Put on one zero, their energies agreed within 0.13 meV per atom in nine of ten, but about one magnetic run in fifty ended in another state."}}, "run_times": {"relaxation_and_ground_state": ["The learned potential PET-MAD, first guess at the structure, which DFT may not use (12 atoms): 9 s on 4 vCPUs (AMD EPYC).", "r²SCAN+rVV10 single point (12 atoms, 3×3×3 k-mesh, spin-polarised): 26 s on 4 vCPUs (Intel Xeon).", "r²SCAN+rVV10 single point, 2 runs (12 atoms, 80 k-points, light settings): 10 s and 17 s (spin-polarised) on 16 vCPUs (Intel Xeon).", "r²SCAN+rVV10 relaxation, 2 runs (12 atoms): 26 s (100 k-points, 6 steps) and 26 s (192 k-points, 2 steps) on 16 vCPUs (Intel Xeon).", "r²SCAN+rVV10 single point with band energies (12 atoms, 96 k-points, bands at 150 k-points): 26 s on 16 vCPUs (Intel Xeon).", "r²SCAN+rVV10 single point with density of states (12 atoms, 36 k-points, 288-point k-mesh for the density of states): 14 s on 16 vCPUs (AMD EPYC).", "r²SCAN+rVV10+SOC single point with density of states (12 atoms, 36 k-points, 288-point k-mesh for the density of states): 75 s on 16 vCPUs (Intel Xeon).", "Together these used 54 vCPU-minutes."]}}